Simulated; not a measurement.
{"step": "SiH3Cl* → SiH3* + Cl*", "covered_by": "tmm*, 2 in the cell, or 2.1 a nm²", "abbreviations": {"tmm": "trimethylenemethane, C4H6"}, "face": "CsCl-type RuSi(110)", "about": "Part of a network of reactions for the thermal atomic layer deposition of RuSi on itself. The slab was cut from the crystal at rev-vdW-DF2's lattice (a = 2.931 Å), and is 6.3 Å thick, with its lowest 50% of atoms held and Ru and Si outermost. In rev-vdW-DF2 it had the lowest surface energy of 8 endings of 5 low-index faces that aren't polar, each in its smallest cell, at chemical potentials midway between those of the film's equilibria with its two neighbouring solids. In rev-vdW-DF2's tests of this slab with Cl, CO and an adatom, a finer k-mesh than the energies' moved an energy of adsorption by up to 0.03 eV (1.5%), a wider cell (where the site was the same) by 0.02 eV (1.1%), and more held layers by 0.04 eV (2.2%), where the percentages are of those energies' mean size. The film is taken to be this form of the crystal, though it may grow in another, or be amorphous.", "method": "Plane-wave PAW DFT in our DFT code. rev-vdW-DF2 made the structures and vibrations, from starts that learned potentials proposed, and r²SCAN+rVV10, optB88-vdW and RPBE are single points on those structures. optB88-vdW is close kin to rev-vdW-DF2, so their agreement shows little. RPBE has no dispersion, so it binds large fragments too weakly, to the slab and to each other. A star marks what is adsorbed. Energies are electronic, with no zero-point energy unless they say so. PET-MAD ran with D3 dispersion. The slab is Ru32Si32, with its lowest 32 atoms held, in a cell of 0.97 nm² by 22.5 Å, with a dipole correction. Its k-mesh is 2×2 shifted for structures and 3×3 for energies, which are extrapolated from a Gaussian smearing of 0.2 eV. Each energy had a search for lower electronic states. rev-vdW-DF2's also tested for a magnet, and the other methods have spin only where it found one. In a bond or a structure the slab's atoms are marked (s) and the layer's (l), and z is from the slab's highest atom under the layer alone. Atoms count as bonded within 1.22 times the sum of their covalent radii plus 0.1 Å, and hollows of different stacking aren't told apart. Wavenumbers are with the slab held still, so by the reduced mass the stretch of a bond to one of its atoms is too low, by up to about half where that atom is much the lighter. The layer is held still too, so the stretch of a heavy atom's bond to one of its light atoms can be several times too low. The layer's copies are spectators, and whatever the equation names is added to them. Every structure has that same count, which stay whole on the slab but are arranged anew, and its energy is taken against the layer alone, as its own search arranged it, which needn't be the lowest way. What is added can squeeze the spectators into the rest of a small cell, which can cost more than on a wide face at this coverage. Only a metal atom that is added, bare or in a complex, may bond to spectators, and not if one of its ligands is their like. Any other bond to one counts as another species, and so as another step. Whether such a layer would form, or last at a process's temperature, isn't tested here. Each reactant and product is at its lowest found, in a cell of its own with the whole layer. But SiH3Cl* was sought by landing the free molecule, so a lower form may lie behind a barrier. A path may pass through such a form, and the values still count from the given one.", "the_layer_alone_in_rev-vdW-DF2": {"copies_by_their_bonds": {"C to 1 Ru (×2); C to 1 Si": 2}}, "search": "The learned potential PET-MAD began 18 scans and 40 guesses with the bonds half made, tried tops in 64 further arrangements of the spectators, and refined the lowest. DFT tried 3 of its lowest paths, and a lower one may exist. Moves between sites, of the spectators too, are taken to be faster than the step.", "known_errors": ["Against 15 barriers of small molecules on Ru, Rh, Ir and NiAl, derived from measurements (three are those of functionals that match molecular beams, one of them RPBE), the mean absolute error was 0.41 eV (46% of the mean size) in rev-vdW-DF2, 0.50 (55%) in r²SCAN+rVV10, 0.35 (39%) in optB88-vdW and 0.16 (18%) in RPBE. On average rev-vdW-DF2 put the 7 from the gas 0.56 eV (77%) too low, the 5 splittings on the surface 0.29 eV (31%) too low and the 3 recombinations 0.28 eV (22%) too high. In rev-vdW-DF2, 29 differences between them of over 0.2 eV (0.87 on average) were 58% off, and 86% had the right sign. So rev-vdW-DF2 missed our pass mark (0.2 eV and 25%, with differences under 50% off and 85% right in sign). RPBE met it. Trends between faces are barely tested. No measured case had a halogen, a precursor or a large ligand, or was on Mo or a silicide.", "That check is of clean faces. Among spectators only two values were checked, water's binding among O on Ru and CO's barrier to burning among O on Rh (with 0.44 of a layer, against the measured 0.5), and the mean absolute error was 0.18 eV (20% of the mean size) in rev-vdW-DF2, 0.33 (37%) in r²SCAN+rVV10, 0.18 (21%) in optB88-vdW and 0.27 (30%) in RPBE. These are too few for a pass.", "A lower arrangement may exist. A fragment that is no step's reactant has seldom had such a start.", "Of 161 random states and tops on covered faces, a search twice as long from another seed found one lower by over 0.1 eV for 29 (18%), by 1.12 eV at most, and only a higher one for 25. It found one for 1 of the 2 that had none.", "In 14 random cases with no spin in the narrower cells, VASP's r²SCAN+rVV10 gave the saddles' heights over their two ends within 0.008 eV of this program's on average (1.0% of their mean size), and 0.04 eV at worst."], "outcome": "On the lowest proposed path DFT couldn't converge this step's saddle, so the barrier is only an estimate, which may be too high or too low. The top is no stationary point: DFT relaxed it with its reacting coordinates held where PET-MAD's path was highest, and with springs on any other bond within the adsorbate that was about to part. ", "top_above_the_free_molecule_eV": {"clean": {"rev-vdW-DF2": -0.89, "r²SCAN+rVV10": -1.03, "optB88-vdW": -0.66, "RPBE": 0.08}}, "top_above_the_products_eV": {"clean": {"rev-vdW-DF2": 0.46, "r²SCAN+rVV10": 0.44, "optB88-vdW": 0.54, "RPBE": 0.54}}, "reaction_energy_eV": {"covered": {"rev-vdW-DF2": 0.02, "r²SCAN+rVV10": 0.06, "optB88-vdW": -0.07, "RPBE": 0.09, "range": "0.16 eV, of values near zero (0.13 eV without RPBE)", "signs": "differ"}}, "entrance": "PET-MAD pressed the molecule through the layer onto the slab and lifted it off in several ways, and DFT relaxed only the highest point of the lowest one or two, with the height of its centre held and springs that keep its bonds from stretching far, which can raise it. A point whose layer then moved by over 0.8 Å is passed over, so the easiest way in may be lower. It lay 4.1 Å from the slab, and at -0.26 eV against the free molecule in rev-vdW-DF2. So no clear barrier over the gas was seen, but the potential may hide one further in. The layer moved by up to 0.5 Å in that relaxation, so a point further in may lie higher.", "in_rev-vdW-DF2": {"apart": {"SiH3Cl*": "Si to 2 Ru and 1 Si; H to 1 Ru (×2)", "Cl*": "Cl to 1 Ru", "SiH3*": "Si to 2 Ru; H to 1 Ru"}, "at_the_top": {"bonds_to_the_slab_Å": {"Si1–Ru(s)": [2.44, 2.47], "H4–Ru(s)": [1.69], "Cl5–Ru(s)": [2.51]}, "own_bonds_Å": {"Si1–H2": 1.49, "Si1–H3": 1.49, "Si1–H4": 1.77, "Si1–Cl5": 2.5}, "bader_charge_e": -0.24, "bader_charges_e": {"Si1": 2.0, "H2": -0.65, "H3": -0.65, "H4": -0.39, "Cl5": -0.56}, "work_function_eV": {"the_layer_alone": 4.26, "with_it": 4.35}, "wavenumbers_cm-1": "53 71 142 179 233 307 330 517 736 743 926 996 1713 2133 2134", "to_the_nearest_spectators_Å": ["H3–H(l) 2.20", "H2–H(l) 2.20"], "structure_Å": "Si1 0.00 0.00 1.75; H2 1.03 -0.63 2.63; H3 -0.93 0.76 2.63; H4 1.00 1.42 1.41; Cl5 -1.41 -2.02 2.16; Ru(s) -0.88 -1.23 -0.17; Ru(s) 0.83 1.19 -0.26; H(l) -1.83 2.73 2.25; H(l) 3.19 -0.82 2.25"}}, "doubts": ["Some of these results are doubtful; see the notes after them."], "notes_on_the_results": {"doubts": ["On PET-MAD 15 of 56 starts of SiH3Cl* broke up, so it may split where it reaches the slab, as most of those starts put it in a ready hole in the layer. Its state is only the lowest that stayed whole."]}, "run_times": ["a search for a fragment's layers with the learned potential PET-MAD (124 atoms): 1,858 s on 16 vCPUs (AMD EPYC).", "anneals by molecular dynamics, and relaxations with a learned potential, and not DFT (84 atoms): 142 s on one shared H100.", "relaxations with a learned potential, and not DFT (84 atoms): 1 s on one shared H100.", "rev-vdW-DF2 relaxation of a slab in our DFT code, 5 runs (84 atoms): 88 to 119 s each on 16 vCPUs (AMD EPYC, Intel Xeon).", "rev-vdW-DF2 single point on a slab in our DFT code, with a search for lower electronic states, 4 runs (84 to 89 atoms): 29 to 290 s each on 16 vCPUs (AMD EPYC, Intel Xeon).", "a search for a fragment's poses with the learned potential PET-MAD (69 atoms): 256 s on 16 vCPUs (AMD EPYC).", "a search for a step's saddles with the learned potential PET-MAD, 2 runs (69 to 89 atoms): 614 to 883 s each on 16 vCPUs (AMD EPYC).", "a search for a fragment's poses among spectators with the learned potential PET-MAD (89 atoms): 690 s on 16 vCPUs (Intel Xeon).", "rev-vdW-DF2 search for a saddle and its ends in our DFT code, with the learned potential PET-MAD choosing the steps (89 atoms): 1,663 s on 16 vCPUs (AMD EPYC).", "r²SCAN+rVV10 single point on a slab in our DFT code, with a search for lower electronic states, 2 runs (84 to 89 atoms): 74 to 106 s each on 16 vCPUs (AMD EPYC).", "optB88-vdW single point on a slab in our DFT code, with a search for lower electronic states, 2 runs (84 to 89 atoms): 29 to 37 s each on 16 vCPUs (AMD EPYC).", "RPBE single point on a slab in our DFT code, with a search for lower electronic states, 2 runs (84 to 89 atoms): 23 to 26 s each on 16 vCPUs (AMD EPYC).", "rev-vdW-DF2 force constants of an adsorbate by finite differences in our DFT code (89 atoms): 208 s on 16 vCPUs (AMD EPYC)."]}